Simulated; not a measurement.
{"formula": "Ca2CoIr", "space_group": "R3m", "property": "orbital make-up of the electronic states", "method": {"name": "r²SCAN+rVV10, with Löwdin's projections of the states", "program": "our DFT code", "known_error": "In our tests on 61 crystals, our DFT code and VASP agreed within 0.05 eV on a centre and 1 point on a share nine times in ten, but another choice of orbitals often changes a share by 10 to 60% of itself, and typically moves a centre by 0.1 eV, or by 0.3 for an early metal's d and 0.7 for a metal's p."}, "notes": ["Our DFT code projects the states on free atoms' orbitals, made orthogonal by Löwdin's method, and our own script averages over energy, so counts and shares are approximate.", "A shell's centre is the mean energy of the middle 80% of its filled states, over all its element's atoms, and its marks are the means around their 10% and 90% points. Its count includes its share of the bonds, so a formally empty shell has one too.", "Energies are from the Fermi level, and states are counted down to −12 eV. A shell may have gaps between its marks, so its centre is a mean and needn't be a level. Weight in a distant band can pull a mark far out, and the centre too.", "Densities of states are of both spins, and are converged to about 5%, except beside narrow peaks and in dips. Those at the Fermi level are averaged over about 0.1 eV, so beside a steep edge they take in its tail.", "The rest of the states lies in shells that aren't named, such as most elements' outer s, or in no orbital, as between the atoms. Most metals' empty p shells aren't projected on, so their neighbours' counts and shares take in part of that weight.", "The empty d shell of Ca is projected on for the shares, and not for the counts.", "The d shell of Ca is wide enough to take in part of the neighbours' states, so its weight at the Fermi level can be too high.", "These states are calculated without spin–orbit coupling, which would split Ir 5d.", "The remaining notes are on the crystal's structure and ground state.", "r²SCAN puts the magnetic metals Cr, Fe and Co too low in energy beside many of their compounds, so one that has been made can seem unstable, most of all where that element is among its competing phases.", "r²SCAN+rVV10 can give a metal moments that are too large, or that the real one lacks, and can choose the wrong order."], "caution": "The crystal's structure or ground state is in some doubt; see the notes after the results.", "structure": {"cell": {"a": 4.059, "c": 22.262}, "sites": [["Ca", "3a", 0, 0, 0], ["Ca", "3a", 0, 0, 0.1726], ["Co", "3a", 0, 0, 0.4192], ["Ir", "3a", 0, 0, 0.7534]], "relaxed_in": "r²SCAN+rVV10", "starting_structure": "a calculated one from the Alexandria database"}, "values": {"filled_shells": {"Co 3d": {"electrons_per_atom": 7.8, "centre_eV": -2.61, "lower_mark_eV": -4.3, "upper_mark_eV": -0.9}, "Ir 5d": {"electrons_per_atom": 8.4, "centre_eV": -2.89, "lower_mark_eV": -4.3, "upper_mark_eV": -1.2}}, "states_at_the_fermi_level_per_eV_per_atom": 0.44, "mean_states_per_eV_per_atom_in_ranges_from_the_fermi_level": {"−1.5 to 0 eV": 0.89, "−0.3 to 0 eV": 0.46, "0 to 0.3 eV": 0.57, "0 to 1.5 eV": 0.82}, "shares_at_the_fermi_level_percent": {"Ca 3d": 28, "Co 3d": 27, "Ir 5d": 17, "the rest": 28}, "states_at_the_fermi_level_per_eV_per_atom_of_its_element": {"Ca 3d": 0.25, "Co 3d": 0.48, "Ir 5d": 0.29}}, "ground_state": {"method": "r²SCAN+rVV10", "program": "our DFT code", "energy_above_hull_meV_per_atom": 79, "magnetic_order": "antiferromagnetic"}, "notes_on_the_results": {"notes": ["Within 1.5 eV of the Fermi level the density of states, per eV and atom and averaged over about 0.1 eV, is highest (1.88) at −1.40 eV. It stays above half of that from −1.93 to −0.83 eV, which reaches beyond those 1.5 eV. Within 1.5 eV of the Fermi level it is lowest (0.43) at −0.35 eV.", "The remaining notes are on the crystal's structure and ground state.", "In its magnetic order, a distortion shifts atoms by up to 0.06 Å, which is averaged out in the structure that is given."]}, "run_times": {"this_property": ["Our DFT code, r²SCAN+rVV10 single point with density of states, 2 runs (16 atoms, 10×10×10 k-mesh, 19×19×19 k-mesh for the density of states, spin-polarised): 26 to 38 min each on 16 vCPUs (Intel Xeon).", "Of these, the runs added for the analysis of the shells (methods run: r²SCAN+rVV10) used 6.9 vCPU-hours.", "Of these, the runs added for the analysis of the Fermi level (methods run: r²SCAN+rVV10) used 10 vCPU-hours.", "A calculation may also rest on runs that weren't added for it."]}}